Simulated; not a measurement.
{"formula": "CsMn(CN)3", "space_group": "Fm-3m", "property": "electronic permittivity and Born charges", "method": {"name": "HSE06 perturbation theory, with the ions held, on the structure from r²SCAN", "program": "dft", "known_error": "In our tests of HSE06 on 15 magnetic insulators, beside four in which it gave no value or didn't finish, the electronic permittivity was typically 6% from the measured one, and no crystal's mean error was much over 10%, except in two compounds of Eu, whose values were 20 and 51% too high."}, "notes": ["HSE06, or a U, can also open a gap in a crystal that is really a metal, and an insulator's response then doesn't apply to it.", "The remaining notes are on the crystal's structure and ground state.", "Without a U, r²SCAN can turn an insulating salt or complex with moments into a metal.", "r²SCAN can give a metal moments that are too large, or that the real one lacks, and can choose the wrong order."], "caution": "Some of these results are doubtful; see the notes after them.", "values": {"electronic_permittivity": null, "refractive_index": null, "principal_refractive_indices": null, "birefringence": null, "reflectance_below_the_gap": null, "electronic_polarisability_Å3_per_formula_unit": null, "electronic_permittivity_tensor": null, "born_charges_e": null}, "structure": {"cell": {"a": 10.053}, "sites": [["Cs", "8c", 0.25, 0.25, 0.25], ["Mn", "4a", 0, 0, 0], ["Mn", "4b", 0.5, 0.5, 0.5], ["C", "24e", 0.1902, 0, 0], ["N", "24e", 0.3071, 0, 0]], "relaxed_in": "r²SCAN", "starting_structure": "a measured one from the Crystallography Open Database"}, "ground_state": {"method": "r²SCAN", "program": "dft", "energy_above_hull_meV_per_atom": 95, "magnetic_order": "ferromagnetic"}, "notes_on_the_results": {"notes": ["No permittivity is given. In HSE06 this magnet came out with no gap, or almost none. Its states weren't searched in that functional, so that needn't be the lowest.", "The crystal has no gap in r²SCAN, and a separate run found one of 1.53 eV in HSE06.", "The remaining notes are on the crystal's structure and ground state.", "Its volume ends 15% smaller than in the measured structure from which it began, which is beyond the usual error.", "An atom of Mn has a shortest bond of 1.94 Å, against 2.19 in the starting structure. So it may have ended in a lower spin state than the real crystal's, and then the structure, moments and gap aren't the real one's."]}, "run_times": {"this_property": ["HSE06 single point (16 atoms, 3×3×3 k-mesh, spin-polarised): 1.9 min on 16 vCPUs (Intel Xeon)."]}}